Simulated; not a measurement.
{"material": "amorphous SiO₂/largely crystalline HfO₂ with an oxide layer of 75% Mo and 25% P", "family": "dipole layers between amorphous silica and largely crystalline hafnia", "design": {"dopant": "Mo", "codopant": "P", "share": 25}, "added_cations_1e14_per_cm2": {"Mo": 5.44, "P": 1.81}, "method": "Learned potentials made this structure. NEP89 quenched the two films, and PET-MAD relaxed them, and then, with every mass set to 25 u, melted the middle of the stack at 5000 K, held it at 3200 K for 4.5 ps, cooled it to 1400 K in 9 ps and then to 100 K, and relaxed it. r²SCAN at 500 eV (PAW, Γ point, dipole correction) then relaxed it for up to 12 steps, towards 0.12 eV/Å. Atoms tagged 0 stayed where the potentials put them, and those tagged 2 moved as one body. The undoped stacks' and crystalline oxides' values were calculated beforehand in the DFT code, with the same PAW files. A threshold shift is the vacuum step of a blank, which is the same stack with a layer of HfO₂, less this stack's. In trials with P alone, no chain of bonds joined the silica to the hafnia in 3 of 16 cells. The shift of such a cell is that of two separate faces with the oxide between them, and not of a bonded gate stack.", "check_against_measurements": "This method missed its check: for six elements, differences between mean shifts were 0.32 V off, where 0.25 was allowed and predicting no change gives 0.44. That supports a large change's direction, and not its size. The other quantities are unchecked. No measured shift was compared for Mo. No measured shift was compared for P.", "limits": "There is no silicon channel, gate metal or fixed charge, and the layer was put at the interface by hand. The potentials have no explicit long-range electrostatics. PET-MAD's energies favour large dipoles more than r²SCAN's do, so it probably exaggerates differences between layers. The slab's free faces can set its gap. The melt's height is fixed by an assumed volume for each oxide, which the added thickness mostly repeats.", "note": "This is one small glass. Its step scatters from glass to glass by 0.6 to 1.2 V, depending on the layer, so only the mean of many is a prediction. A state's shares are as the DFT code divides it among the atoms, and another division would give other shares.", "zero_of_the_shifts": "The blank only adds HfO₂ to HfO₂, which should shift nothing, yet its vacuum step lies 0.26 ± 0.05 V from that of the stack with no layer, for an unknown cause. So the zero of these shifts is unsure by about that much, and those from the blank were mostly more negative than the measured ones. This layer's mean shift is negative from the blank and positive from the stack with no layer, so the calculation doesn't show which way it moves a threshold.", "r2SCAN": {"vacuum_step_hafnia_less_silica_eV": -0.746, "slab_gap_eV": 2.009, "highest_filled_state_shares": {"Si": 0.0, "O": 0.96, "Hf": 0.04, "Mo": 0.0, "P": 0.0}, "lowest_empty_state_shares": {"Si": 0.01, "O": 0.41, "Hf": 0.02, "Mo": 0.56, "P": 0.01}, "threshold_shift_V": -0.859, "largest_force_left_eV_per_angstrom": 2.635, "dopants": {"Mo": {"effective_coordination_number": 3.75, "oxygen_bond_angstrom": 1.778, "share_of_its_oxygens_on_Si": 0.19, "share_of_its_oxygens_on_Hf": 0.35}, "P": {"effective_coordination_number": 3.93, "oxygen_bond_angstrom": 1.533, "share_of_its_oxygens_on_Si": 0.25, "share_of_its_oxygens_on_Hf": 0.38}}, "Si_O_Si_bridges": 43, "oxygens_on_one_Si": 10, "O_O_bonds": 0}, "structure_from_the_learned_potentials": {"cell_angstrom": [10.5, 10.5, 31.0], "elements": "Si Si O O Si O O Si O Si Si Si O O O O Si Si O O O O Si O O O O O Si O Si O O O O O Si O Si O Si O O O O O O O O O Si O Si Si Si Si O Si O O O O O Si Si O O O O O O Si O Hf O Hf O O O O O O O O O Hf O Hf Hf O O O O O O Hf Hf O Hf Hf O O O O O O Hf Hf O Hf Hf Hf O O Hf O Hf O O Hf O Hf O O Hf Hf O Hf O O O O O O Hf O O O O Hf O Hf O O O O O O O O O Mo O O Mo O O O Mo O O P O O P O Mo O O Mo O O O O Mo", "tags": "0110000100011010001011010101101001010110101110000001011100011110110101012221211111212112122112121111211222211121222122222222121122211122112211111111111111111111111111111111111", "positions_angstrom": [[4.136, 7.156, 6.458], [7.144, 9.616, 12.432], [7.569, 1.999, 10.878], [8.192, 3.64, 8.776], [0.783, 10.255, 6.11], [3.46, 0.611, 9.142], [5.888, 6.121, 8.676], [4.032, 6.384, 11.736], [10.328, 5.417, 8.055], [1.398, 2.364, 6.603], [1.23, 7.497, 6.029], [6.09, 6.922, 13.781], [8.278, 9.232, 11.326], [1.045, 3.868, 6.179], [2.591, 2.812, 10.194], [9.166, 0.664, 8.975], [3.33, 0.616, 7.534], [4.938, 7.411, 9.073], [4.755, 6.297, 13.163], [4.761, 0.127, 6.995], [6.016, 2.572, 13.076], [7.149, 5.721, 13.619], [5.347, 4.935, 7.654], [2.87, 0.742, 11.879], [4.253, 4.158, 8.564], [6.431, 8.278, 12.988], [7.31, 9.97, 7.211], [1.235, 6.358, 10.045], [9.287, 8.003, 11.076], [4.71, 5.647, 6.339], [8.444, 3.226, 10.311], [0.608, 2.029, 7.984], [0.932, 1.259, 5.474], [1.042, 0.651, 10.115], [3.703, 7.352, 8.017], [3.885, 4.908, 11.103], [5.804, 9.42, 7.279], [5.087, 2.556, 10.621], [8.312, 5.368, 12.578], [8.168, 1.87, 6.829], [10.45, 1.547, 9.369], [9.794, 10.191, 6.706], [5.888, 0.098, 18.356], [6.093, 0.209, 11.862], [2.677, 7.165, 12.094], [0.265, 6.257, 5.586], [1.03, 7.616, 7.658], [5.348, 8.243, 6.211], [2.071, 10.156, 7.128], [5.714, 8.797, 8.783], [7.937, 3.423, 7.203], [9.996, 2.763, 10.35], [8.584, 0.428, 7.453], [2.549, 1.179, 10.342], [3.983, 3.643, 10.091], [1.224, 6.816, 11.595], [6.418, 3.913, 7.026], [10.377, 4.962, 6.492], [2.784, 7.264, 5.601], [4.727, 7.357, 10.657], [7.911, 10.207, 13.769], [8.046, 4.419, 11.32], [9.378, 4.617, 13.578], [0.256, 6.779, 8.823], [6.152, 1.834, 11.617], [8.708, 6.748, 11.898], [2.973, 2.084, 6.905], [9.522, 7.626, 9.504], [0.846, 8.879, 5.259], [0.835, 5.46, 12.444], [8.918, 4.305, 6.248], [6.916, 1.284, 17.914], [3.571, 0.35, 25.677], [10.191, 7.347, 24.214], [6.057, 2.098, 23.914], [9.366, 9.142, 21.457], [6.054, 5.597, 23.921], [1.389, 8.568, 21.029], [3.636, 1.628, 19.356], [7.492, 9.532, 21.128], [2.67, 6.354, 19.966], [9.865, 9.057, 19.462], [0.806, 9.096, 23.921], [8.028, 6.94, 20.297], [0.803, 5.598, 23.927], [3.517, 10.498, 18.167], [9.841, 4.278, 17.565], [2.278, 2.098, 25.306], [4.11, 3.115, 17.833], [8.819, 3.846, 25.682], [8.78, 2.103, 23.718], [4.146, 9.408, 19.914], [4.322, 4.093, 19.625], [3.533, 2.105, 23.722], [4.722, 0.196, 22.084], [10.19, 3.848, 24.211], [3.873, 2.128, 21.406], [2.155, 3.894, 17.757], [0.983, 7.223, 19.568], [0.783, 2.132, 21.592], [6.056, 9.097, 23.918], [6.197, 2.707, 18.217], [10.258, 3.8, 22.131], [3.531, 9.096, 23.725], [3.569, 3.847, 25.68], [8.777, 5.597, 23.725], [2.277, 5.596, 25.31], [5.922, 10.364, 20.455], [3.637, 1.444, 16.841], [3.118, 9.196, 21.668], [2.276, 9.096, 25.309], [10.242, 0.166, 18.37], [8.819, 0.35, 25.672], [8.818, 7.348, 25.684], [7.526, 9.096, 25.306], [9.883, 7.33, 22.134], [10.194, 0.348, 24.205], [6.378, 3.846, 25.731], [3.528, 5.597, 23.724], [7.528, 2.098, 25.302], [3.568, 7.347, 25.679], [4.944, 0.348, 24.207], [6.38, 0.35, 25.732], [1.128, 3.846, 25.738], [9.24, 5.451, 21.535], [7.526, 5.596, 25.309], [7.039, 5.18, 18.702], [6.27, 3.737, 20.155], [1.131, 0.349, 25.732], [1.128, 7.35, 25.741], [6.378, 7.348, 25.734], [2.34, 3.433, 21.418], [4.158, 7.416, 22.073], [2.295, 0.754, 21.632], [4.94, 3.847, 24.206], [8.78, 9.094, 23.723], [4.931, 3.859, 22.046], [1.95, 0.325, 14.655], [0.806, 2.099, 23.918], [4.94, 7.345, 24.208], [7.749, 4.269, 21.242], [3.794, 5.544, 21.346], [10.141, 0.398, 22.033], [0.26, 2.016, 19.571], [2.363, 7.392, 15.08], [9.506, 10.117, 16.409], [1.624, 10.064, 18.241], [5.949, 7.25, 15.387], [9.357, 1.944, 14.769], [5.706, 6.043, 20.548], [7.151, 1.175, 16.246], [1.627, 1.201, 13.265], [6.274, 7.539, 18.535], [0.982, 7.022, 17.508], [4.796, 2.265, 14.516], [10.475, 5.639, 19.986], [0.276, 8.113, 11.747], [8.356, 1.053, 18.565], [0.975, 6.692, 15.744], [0.167, 0.517, 12.749], [4.29, 5.822, 17.243], [0.417, 4.46, 13.549], [4.989, 0.597, 14.718], [10.124, 7.42, 15.013], [6.828, 6.414, 19.566], [6.005, 1.826, 20.692], [0.536, 3.194, 18.055], [0.972, 4.872, 14.917], [5.014, 3.419, 15.881], [8.55, 0.564, 15.258], [0.381, 1.825, 16.992], [3.218, 2.597, 13.83], [4.048, 8.577, 17.12], [0.813, 3.07, 13.169], [5.148, 7.259, 17.054]]}, "structure_after_r2SCAN": {"cell_angstrom": [10.5, 10.5, 31.0], "elements": "Si Si O O Si O O Si O Si Si Si O O O O Si Si O O O O Si O O O O O Si O Si O O O O O Si O Si O Si O O O O O O O O O Si O Si Si Si Si O Si O O O O O Si Si O O O O O O Si O Hf O Hf O O O O O O O O O Hf O Hf Hf O O O O O O Hf Hf O Hf Hf O O O O O O Hf Hf O Hf Hf Hf O O Hf O Hf O O Hf O Hf O O Hf Hf O Hf O O O O O O Hf O O O O Hf O Hf O O O O O O O O O Mo O O Mo O O O Mo O O P O O P O Mo O O Mo O O O O Mo", "tags": "0110000100011010001011010101101001010110101110000001011100011110110101012221211111212112122112121111211222211121222122222222121122211122112211111111111111111111111111111111111", "positions_angstrom": [[4.136, 7.156, 6.458], [7.167, 9.708, 12.337], [7.613, 2.22, 11.031], [8.192, 3.64, 8.776], [0.783, 10.255, 6.11], [3.46, 0.611, 9.142], [5.888, 6.121, 8.676], [4.018, 6.431, 11.751], [10.328, 5.417, 8.055], [1.398, 2.364, 6.603], [1.23, 7.497, 6.029], [6.136, 7.003, 13.672], [8.296, 9.34, 11.212], [1.045, 3.868, 6.179], [2.611, 2.814, 10.192], [9.166, 0.664, 8.975], [3.33, 0.616, 7.534], [4.938, 7.411, 9.073], [4.765, 6.371, 13.157], [4.761, 0.127, 6.995], [5.991, 2.63, 13.178], [7.154, 5.766, 13.499], [5.347, 4.935, 7.654], [2.854, 0.768, 11.883], [4.253, 4.158, 8.564], [6.461, 8.343, 12.838], [7.31, 9.97, 7.211], [1.292, 6.445, 10.012], [9.318, 8.11, 11.044], [4.71, 5.647, 6.339], [8.519, 3.331, 10.324], [0.608, 2.029, 7.984], [0.932, 1.259, 5.474], [1.059, 0.64, 10.073], [3.703, 7.352, 8.017], [3.83, 4.964, 11.1], [5.804, 9.42, 7.279], [5.124, 2.657, 10.666], [8.417, 5.518, 12.56], [8.168, 1.87, 6.829], [10.452, 1.544, 9.367], [9.794, 10.191, 6.706], [6.033, 0.368, 17.991], [6.133, 0.322, 11.793], [2.693, 7.265, 12.116], [0.265, 6.257, 5.586], [1.03, 7.616, 7.658], [5.348, 8.243, 6.211], [2.071, 10.156, 7.128], [5.714, 8.797, 8.783], [7.937, 3.423, 7.203], [10.04, 2.782, 10.319], [8.584, 0.428, 7.453], [2.556, 1.183, 10.344], [3.986, 3.68, 10.114], [1.258, 6.957, 11.548], [6.418, 3.913, 7.026], [10.377, 4.962, 6.492], [2.784, 7.264, 5.601], [4.715, 7.371, 10.645], [7.964, 10.252, 13.675], [8.322, 4.654, 11.215], [9.452, 4.793, 13.612], [0.256, 6.779, 8.823], [6.173, 1.971, 11.72], [8.794, 6.967, 12.033], [2.973, 2.084, 6.905], [9.504, 7.597, 9.5], [0.846, 8.879, 5.259], [0.806, 5.605, 12.353], [8.918, 4.305, 6.248], [6.988, 1.619, 17.597], [3.93, 0.47, 25.32], [10.55, 7.468, 23.857], [6.416, 2.219, 23.557], [9.645, 9.351, 21.131], [6.414, 5.718, 23.564], [1.639, 8.906, 20.649], [3.786, 1.997, 19.015], [7.746, 9.697, 20.833], [2.664, 6.456, 19.992], [10.045, 9.534, 19.179], [1.164, 9.216, 23.564], [8.417, 7.05, 19.871], [1.162, 5.719, 23.57], [3.674, 10.845, 17.891], [10.09, 5.138, 16.959], [2.637, 2.219, 24.949], [4.202, 3.596, 17.541], [9.178, 3.967, 25.325], [9.139, 2.224, 23.361], [4.344, 9.687, 19.535], [4.535, 4.494, 19.329], [3.892, 2.225, 23.365], [5.051, 0.307, 21.728], [10.549, 3.968, 23.854], [4.153, 2.254, 21.12], [2.209, 4.333, 17.575], [0.977, 7.225, 19.642], [1.082, 2.294, 21.259], [6.414, 9.217, 23.561], [6.244, 3.021, 17.89], [10.566, 3.925, 21.831], [3.89, 9.216, 23.368], [3.928, 3.968, 25.323], [9.136, 5.717, 23.368], [2.636, 5.717, 24.953], [6.211, 10.536, 20.075], [3.899, 1.812, 16.463], [3.401, 9.354, 21.321], [2.636, 9.217, 24.952], [10.395, 0.71, 18.154], [9.178, 0.471, 25.315], [9.177, 7.468, 25.327], [7.885, 9.216, 24.949], [10.389, 7.372, 21.473], [10.553, 0.468, 23.848], [6.737, 3.967, 25.374], [3.887, 5.717, 23.367], [7.887, 2.219, 24.945], [3.927, 7.467, 25.322], [5.302, 0.469, 23.85], [6.739, 0.47, 25.374], [1.487, 3.966, 25.38], [9.494, 5.444, 21.168], [7.885, 5.717, 24.952], [7.192, 5.426, 18.323], [6.468, 3.936, 19.812], [1.49, 0.469, 25.375], [1.487, 7.47, 25.384], [6.737, 7.469, 25.377], [2.665, 3.589, 21.212], [4.485, 7.59, 21.713], [2.601, 0.894, 21.302], [5.299, 3.968, 23.849], [9.139, 9.214, 23.366], [5.271, 3.992, 21.697], [1.759, 0.557, 14.691], [1.165, 2.22, 23.561], [5.3, 7.466, 23.851], [8.076, 4.248, 20.788], [4.085, 5.684, 21.114], [10.446, 0.562, 21.706], [0.318, 2.463, 19.371], [2.692, 7.192, 15.322], [9.598, 10.562, 16.219], [1.764, 10.705, 17.827], [6.077, 7.386, 15.264], [9.378, 2.181, 14.421], [6.102, 6.209, 20.356], [7.171, 1.535, 15.935], [1.579, 1.337, 13.21], [6.481, 7.819, 18.386], [1.154, 7.312, 17.612], [4.672, 2.274, 14.654], [10.697, 5.254, 19.527], [0.332, 8.275, 11.626], [8.418, 1.504, 18.284], [1.187, 6.676, 15.902], [0.157, 0.649, 12.594], [4.407, 6.139, 17.237], [0.488, 4.601, 13.48], [5.002, 0.592, 14.567], [10.556, 7.583, 15.025], [7.107, 6.607, 19.268], [6.201, 1.993, 20.302], [0.482, 3.986, 17.969], [1.147, 4.947, 14.799], [5.012, 3.872, 15.644], [8.586, 0.842, 15.015], [0.244, 2.564, 16.951], [3.205, 2.643, 13.781], [4.25, 8.889, 16.904], [0.846, 3.215, 13.003], [5.302, 7.539, 16.927]]}, "run_times": ["melt and quench of 2 cells with the learned potential PET-MAD, 64 runs (175 atoms): 2,249 to 5,786 s each on 4 vCPUs (AMD EPYC, Intel Xeon).", "r²SCAN relaxation, 127 runs (175 atoms): 171 to 1,363 s each on 16 vCPUs (AMD EPYC, Intel Xeon).", "HSE06 single point, 3 runs (175 atoms): 626 to 751 s each on 16 vCPUs (AMD EPYC).", "r²SCAN relaxation (175 atoms): 1,046 s on 16 vCPUs (Intel Xeon)."]}